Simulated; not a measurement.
{"formula": "C8H10O4", "space_group": "P-1", "property": "relaxed structure and formation energy", "method": {"name": "r²SCAN+rVV10", "program": "dft", "known_error": "On molecular and organic crystals with hydrogen in our tests, none with a Hubbard U, it put 14 formation energies 0.1 eV per atom below their measured enthalpies, and made volumes 5% too small, on average. Its competing phases and elements may have used any of our builds. Put on one zero, their energies agreed within 0.13 meV per atom in nine of ten, but about one magnetic run in fifty ended in another state."}, "notes": ["The hull is built from a list of measured and predicted phases of these elements, in the same method. Most of those were relaxed by a learned potential and then loosely by DFT, which in a few left the potential's cell as it was.", "The formation energy leaves out zero-point energy, which matters with so much hydrogen.", "The cohesive energy is relative to free atoms, and not to free molecules.", "An organic compound can lie far above the hull and still keep, since its bonds change only over high barriers.", "The groups are judged by their atoms' distances, and leave out bonds to metals.", "A label such as C1 counts that element's sites, in the structure's order.", "The formation energy is relative to graphite, H₂ molecules and O₂ molecules.", "Our list of phases has no other structure of this formula, so none was compared.", "In a crystal of molecules, the gap in r²SCAN+rVV10 was typically 35 to 45% narrower than by G₀W₀ in our tests."], "values": {"formation_energy_eV_per_atom": -0.453, "energy_above_hull_meV_per_atom": 158, "cohesive_energy_eV_per_atom": 4.84, "band_gap_eV": 4.38, "gap_is_direct": true, "least_direct_gap_eV": 4.38, "density_g_per_cm3": 1.5, "volume_Å3_per_atom": 8.54, "magnetic_order": "none", "covalent_groups_of_non_metals_per_formula_unit": {"C8H10O4": 1}, "dimensions_of_bonding": 0, "is_polar": false, "nearest_neighbours_Å": {"H–O": 1.01, "C–H": 1.08, "C–O": 1.23}, "neighbours": {"C1 and C4": "2 O at 1.23 to 1.31 Å (123° apart) and 1 C at 1.50 to 1.51 Å", "C2 and C5": "1 H at 1.10 Å and 3 C at 1.50 to 1.53 Å", "C3 and C8": "2 H at 1.09 to 1.10 Å (106° apart) and 2 C at 1.50 to 1.53 Å (C–C–C 111 to 112°)", "C6 and C7": "1 H at 1.08 to 1.09 Å and 2 C (1 at 1.33 and 1 at 1.50 Å) (C–C–C 124 to 125°)", "H1, H2, H4, H5, H7, H8, H9 and H10": "1 C at 1.08 to 1.10 Å", "H3 and H6": "1 O at 1.01 Å, facing 1 O at 1.57 to 1.60 Å (O–H···O 176 to 177°)", "O1 and O3": "1 C at 1.23 Å", "O2 and O4": "1 H at 1.01 Å and 1 C at 1.31 Å"}, "lowest_mixture_of_other_formulas": [{"formula": "H2O", "space_group": "R-3", "share_of_atoms": 0.545, "formation_energy_eV_per_atom": -1.067, "structure_is_from": "the Materials Project"}, {"formula": "C", "share_of_atoms": 0.341}, {"formula": "CH4", "space_group": "I-43m", "share_of_atoms": 0.114, "formation_energy_eV_per_atom": -0.258, "structure_is_from": "the Materials Project"}], "energy_above_that_mixture_meV_per_atom": 158}, "measured": ["Measured at 173 K: a = 6.308 Å, b = 6.892 Å, c = 10.875 Å, α = 74.57°, β = 73.78° and γ = 64.41° (Bolte and Degen, Acta Crystallographica C, 2000; COD 2011247). The relaxed volume is 6.9% smaller. In the measured cell, the relaxed fractional coordinates put every atom but H within 0.14 Å of its measured place, and every H within 0.30 Å. A measured place of H is often rough, above all where it was found with X-rays, which hardly see H and put it too near the atom that it is bonded to.", "Measured: volume 9.17 Å³/atom (173 K, diffraction)."], "structure": {"cell": {"a": 6.175, "b": 6.718, "c": 10.671, "alpha": 74.08, "beta": 72.75, "gamma": 64.38}, "sites": [["C", "2i", 0.0226, 0.2632, 0.1468], ["C", "2i", 0.0349, 0.0747, 0.2638], ["C", "2i", 0.1031, 0.852, 0.2203], ["C", "2i", 0.1269, 0.2582, 0.4055], ["C", "2i", 0.2143, 0.053, 0.3442], ["C", "2i", 0.3733, 0.7421, 0.1701], ["C", "2i", 0.4612, 0.1974, 0.8111], ["C", "2i", 0.4796, 0.9812, 0.2662], ["H", "2i", 0.0041, 0.8817, 0.1433], ["H", "2i", 0.0391, 0.7395, 0.3039], ["H", "2i", 0.1177, 0.5874, 1.0078], ["H", "2i", 0.1521, 0.875, 0.6758], ["H", "2i", 0.2071, 0.9184, 0.4297], ["H", "2i", 0.2209, 0.4274, 0.4798], ["H", "2i", 0.2684, 0.283, 0.8518], ["H", "2i", 0.398, 0.0825, 0.6637], ["H", "2i", 0.4331, 0.6055, 0.1163], ["H", "2i", 0.5149, 0.125, 0.1996], ["O", "2i", 0.0935, 0.6266, 0.564], ["O", "2i", 0.1136, 0.7189, 0.9326], ["O", "2i", 0.1262, 0.3921, 0.13], ["O", "2i", 0.2999, 0.2962, 0.4306]], "relaxed_in": "r²SCAN+rVV10", "before_relaxation": {"source": "a measured one from the Crystallography Open Database", "space_group": "P-1", "cell": {"a": 6.308, "b": 6.892, "c": 10.875, "alpha": 74.57, "beta": 73.78, "gamma": 64.41}, "sites": [["C", "2i", 0.0238, 0.2682, 0.147], ["C", "2i", 0.0384, 0.0837, 0.2612], ["C", "2i", 0.1106, 0.8646, 0.2172], ["C", "2i", 0.1243, 0.2605, 0.4062], ["C", "2i", 0.213, 0.0621, 0.3429], ["C", "2i", 0.3735, 0.7617, 0.1694], ["C", "2i", 0.4685, 0.179, 0.8091], ["C", "2i", 0.4729, 0.9955, 0.2678], ["H", "2i", 0.0253, 0.8897, 0.1471], ["H", "2i", 0.0607, 0.7635, 0.2911], ["H", "2i", 0.1136, 0.6115, 0.9926], ["H", "2i", 0.1241, 0.881, 0.6824], ["H", "2i", 0.2114, 0.9381, 0.4156], ["H", "2i", 0.2314, 0.4107, 0.4666], ["H", "2i", 0.305, 0.2524, 0.8451], ["H", "2i", 0.4167, 0.0592, 0.6704], ["H", "2i", 0.4307, 0.6471, 0.1209], ["H", "2i", 0.4951, 0.1246, 0.2082], ["O", "2i", 0.0894, 0.6295, 0.5643], ["O", "2i", 0.1098, 0.7174, 0.932], ["O", "2i", 0.1211, 0.3958, 0.1309], ["O", "2i", 0.2935, 0.2984, 0.4319]]}}, "notes_on_the_results": {"notes": ["DFT reaches this structure both by itself and after a learned potential has taken the relaxation's first steps. No distortion of lower symmetry was looked for, except any that an order of spins or orbitals brings, so the crystal may be unstable against one.", "Its volume ends 7% smaller than in the measured structure from which it began. The calculation leaves out thermal and zero-point expansion.", "The strongest bonds, judged by their lengths, form separate C₈H₁₀O₄ groups, and the shortest contact between those is H–O at 1.57 Å. Between atoms other than H it is O–O at 2.58 Å.", "No moments survive from a start with parallel spins.", "The band gap is direct, at the zone-boundary point k = (0.5, 0, 0.5). The valence bands are as high at the zone-boundary point k = (0.5, 0.5, 0), to within 0.01 eV. Here k is in the reciprocal axes of the conventional cell."]}, "run_times": {"relaxation_and_ground_state": ["The learned potential PET-MAD, first guess at the structure, which DFT may not use (44 atoms): 22 s on 4 vCPUs (AMD EPYC).", "r²SCAN+rVV10 single point, 2 runs (44 atoms, spin-polarised): 10 s (24 k-points) and 16 s (32 k-points) on 16 vCPUs (Intel Xeon).", "r²SCAN+rVV10 relaxation, 4 runs (44 atoms): from 13 s (18 k-points, 10 steps) to 28 s (24 k-points, 15 steps) on 16 vCPUs, summing to 73 s.", "r²SCAN+rVV10 single point with band energies, 3 runs (44 atoms, 32 k-points): from 10 s (bands at 30 k-points) to 31 s (bands at 110 k-points) on 16 vCPUs (Intel Xeon), summing to 53 s.", "Together these used 42 vCPU-minutes."]}}